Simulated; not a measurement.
{"formula": "Sc2Ge0.5Si1.5O7", "space_group": "C2/m", "property": "random alloy", "of": {"alloy": "Sc2(Ge1-xSix)2O7", "x": 0.75}, "method": {"name": "r²SCAN on a special quasirandom cell of 110 atoms, at 0 K and without the entropy of mixing; the gap is HSE06's without spin–orbit coupling, self-consistent on one k-point, plus what a dense mesh adds in the end members, and with degenerate band edges averaged", "program": "The DFT code, and icet 4.0 for the arrangement", "known_error": "In our tests on 19 crystals other than halides to which it gave over 6 eV, HSE06 missed the measured gap, mostly an edge of absorption, by 0.65 eV on average, and was usually too narrow; in 15 alloys, mostly of tetrahedral semiconductors, its bowing was 0.2 eV off on average."}, "notes": ["In our tests two codes' mixing energies differed by up to 1.3 meV per atom, which here would be 0.04 eV in the interaction parameter.", "The distances are means over each shared site's 4 nearest atoms.", "Coordinates of k are in the reciprocal axes of the conventional cell."], "structure": {"cell": {"a": 6.528, "b": 8.548, "c": 4.746, "beta": 102.8}, "sites": [["Sc", "4g", 0, 0.3095, 0], [{"Ge": 0.25, "Si": 0.75}, "4i", 0.2269, 0, 0.407], ["O", "2c", 0, 0, 0.5], ["O", "4i", 0.3981, 0, 0.7229], ["O", "8j", 0.2366, 0.1599, 0.2112]], "relaxed_in": "r²SCAN", "starting_structure": "one between the relaxed Sc2Ge2O7 and Sc2Si2O7, both begun in the structure of Sc2Ge2O7, which is a calculated one from the Open Quantum Materials Database"}, "values": {"band_gap_eV": 6.41, "band_gap_with_spin_orbit_eV": 6.41, "gap_type": "indirect", "valence_top_at": "Γ", "conduction_bottom_at": "zone-boundary point k = (0, 1, 0)", "least_direct_gap_eV": 6.59, "bowing_at_this_x_eV": 0.08, "end_members_gaps_in_this_structure_eV": {"Sc2Ge2O7": 6.34, "Sc2Si2O7": 6.39}, "mixing_energy_meV_per_atom": 3.0, "interaction_parameter_eV_per_shared_site": 0.089, "formation_energy_eV_per_atom": -3.268, "density_g_per_cm3": 3.61, "volume_Å3_per_atom": 11.74, "volume_above_vegards_law_percent": 0.0, "mean_nearest_neighbour_distances_Å": {"Ge–O": 1.74, "Si–O": 1.63}}, "ground_state": {"method": "r²SCAN", "program": "dft", "energy_above_hull_meV_per_atom": 6}, "notes_on_the_results": {"notes": ["The bowing is of the gap from Γ to zone-boundary point k = (0, 1, 0), which is 6.53 eV in Sc2Ge2O7 and 6.39 in Sc2Si2O7.", "The structure is the supercell's average, in Sc2Ge2O7's symmetry, and the atoms lie up to 0.19 Å from its sites. A learned potential took the relaxation's first steps, and DFT finished it.", "The formation energy is relative to hcp Sc (ferromagnetic in r²SCAN, unlike the real metal; the moments lower that metal by about 40 meV per Sc atom), diamond Si, diamond Ge and O₂ molecules."]}, "run_times": {"this_property": ["r²SCAN single point, 2 runs (11 atoms): 6 s (80 k-points, spin-polarised) and 10 s (270 k-points) on 4 vCPUs (AMD EPYC).", "r²SCAN relaxation (11 atoms, 80 k-points, 4 steps): 6 s on 4 vCPUs (AMD EPYC).", "r²SCAN single point with band energies (11 atoms, 80 k-points, bands at 147 k-points): 7 s on 16 vCPUs (AMD EPYC).", "r²SCAN single point with band energies (11 atoms, 80 k-points, bands at 31 k-points): 7 s on 4 vCPUs (AMD EPYC).", "The learned potential PET-MAD, first guess at the structure, which DFT may not use (11 atoms): 13 s on 4 vCPUs (AMD EPYC).", "r²SCAN single point, 4 runs (11 atoms): from 9 s (80 k-points) to 17 s (324 k-points) on 4 vCPUs, summing to 52 s.", "r²SCAN relaxation (11 atoms, 80 k-points, 4 steps): 13 s on 4 vCPUs (Intel Xeon).", "r²SCAN relaxation (110 atoms, 2×2×2 k-mesh, 4 steps): 40 s on 16 vCPUs (Intel Xeon).", "r²SCAN single point with band energies, 2 runs: 6 s (11 atoms, 80 k-points, bands at 145 k-points) and 13 s (110 atoms, 1 k-point, bands at 6 k-points) on 16 vCPUs.", "r²SCAN single point with band energies, 3 runs (11 atoms): from 6 s (10 k-points, bands at 5 k-points) to 7 s (80 k-points, bands at 11 k-points) on 4 vCPUs (Intel Xeon), summing to 19 s.", "The learned potential PET-MAD, relaxations of the shaken end members, with the choice of their supercell (110 atoms): 62 s on 4 vCPUs (AMD EPYC).", "HSE06 single point with band energies, 4 runs (11 atoms, bands at 5 k-points): from 8 s (48 k-points) to 22 s (10 k-points) on 16 vCPUs, summing to 46 s.", "icet and the learned potential PET-MAD, search for a special quasirandom structure, and its relaxation to start DFT from (110 atoms): 52 s on 4 vCPUs (AMD EPYC).", "r²SCAN+SOC single point with band energies, 2 runs (11 atoms, 10 k-points, bands at 5 k-points): 12 to 14 s each on 4 vCPUs (Intel Xeon).", "HSE06 single point with unfolded bands (110 atoms, 1 k-point, bands at 5 k-points): 31 min on 16 vCPUs (Intel Xeon).", "Together these used 9.0 vCPU-hours.", "Its runs, timed or not, include those on its pure end members."]}}